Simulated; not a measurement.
{"formula": "YbGeF7", "space_group": "P2_1", "property": "band gap", "method": {"name": "HSE06, without phonons or spin–orbit coupling", "program": "dft", "known_error": "We have no test on such magnets, and in our tests on 44 magnetic insulators of 3d metals HSE06 missed the measured gap by 0.7 eV on average."}, "notes": ["Spin–orbit coupling, which is left out, splits a partly filled f shell, and may change this gap markedly.", "The remaining notes are on the crystal's structure and ground state.", "r²SCAN binds trivalent Yb too weakly, by about 0.6 eV for each Yb atom beyond its usual error, and divalent YbCl₂ by 0.4, in our tests against measurement. It also puts Yb's filled 4f levels too high, which narrows the gap of a compound of divalent Yb or closes it.", "r²SCAN can choose the wrong magnetic order, or give one to a crystal that really has none."], "caution": "The crystal's structure or ground state is in some doubt; see the notes after the results.", "structure": {"cell": {"a": 5.736, "b": 5.36, "c": 7.819, "beta": 103.17}, "sites": [["Yb", "2a", 0.1565, 0, 0.1907], ["Ge", "2a", 0.3138, 0.0153, 0.7239], ["F", "2a", 0.0984, 0.768, 0.7077], ["F", "2a", 0.0723, 0.6735, 0.0274], ["F", "2a", 0.0789, 0.2472, 0.6948], ["F", "2a", 0.2783, 0.0071, 0.4904], ["F", "2a", 0.3604, 0.0301, 0.9574], ["F", "2a", 0.4371, 0.3002, 0.2537], ["F", "2a", 0.48, 0.7698, 0.2701]], "relaxed_in": "r²SCAN", "starting_structure": "a guess, made by putting other elements into another crystal's structure, and relaxing or resizing it with learned potentials"}, "values": {"band_gap_eV": 6.27, "gap_type": "direct", "valence_top_at": "Γ", "conduction_bottom_at": "Γ", "least_direct_gap_eV": 6.27, "band_gap_with_spin_orbit_eV": null}, "ground_state": {"method": "r²SCAN", "program": "dft", "energy_above_hull_meV_per_atom": 0, "band_gap_eV": 1.16, "band_gap_with_spin_orbit_eV": 0.84, "magnetic_order": "ferromagnetic", "kind_of_order_is_decided_in_this_method": false}, "notes_on_the_results": {"notes": ["Both edges belong to the minority spin.", "HSE06 with spin–orbit coupling isn't set up here for magnets. The change that the coupling makes in r²SCAN would leave a gap of 5.95 eV, but what it does to this partly filled shell there needn't hold in HSE06.", "The remaining notes are on the crystal's structure and ground state.", "The magnetic order is undecided, since the lowest states are too close to rank with confidence."]}, "run_times": {"this_property": ["HSE06 single point with band energies (18 atoms, 36 k-points, bands at 6 k-points, spin-polarised): 16 min on 16 vCPUs (AMD EPYC)."]}}